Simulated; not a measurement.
{"formula": "CoSbS", "space_group": "Pbca", "property": "point defect", "of": {"defect": "S vacancy"}, "method": {"name": "HSE06 supercell at one k-point, with the atoms held where r²SCAN left them after a search in PBEsol, and corrected for its size", "program": "VASP 6.6.1, with our DFT code for the band gap and the permittivities, and pydefect 0.10.1 for the correction", "known_error": "Seven anion vacancies' levels were 0.5 eV from measured ones on average."}, "notes": ["Charges from +2 to −4 were calculated, in a supercell of 96 atoms whose images lie 11.8 Å apart. There, at one mean-value k-point, away from Γ, VASP relaxed 19 defect structures with PBEsol, and then, with r²SCAN, the best at each charge that the defect held. A relaxation stops, often at its first step in the second functional, once it is predicted to gain under 4 meV more in the first or 8 meV in the second, and that gain is counted. One that runs out of steps may have up to 50 meV left. The size correction (after Kumagai and Oba) uses a static permittivity of 25 to 29 by axis.", "VASP then ran HSE06 on three of the defect's structures and on the perfect cell, with the atoms held. Those are the states that were stable in r²SCAN or might become so, and the hybrid hasn't tested any other charge. The valence-band top is the perfect cell's highest level, moved by r²SCAN's step from its k-point to the true top, and the gap of 1.0 eV is HSE06's by our DFT code. These values leave out spin–orbit coupling, which hardly changes the ground state's gap."], "caution": "Some of these results are doubtful; see the notes after them.", "structure": {"cell": {"a": 5.845, "b": 5.924, "c": 11.669}, "sites": [["Co", "8c", 0.0152, 0.1801, 0.1401], ["Sb", "8c", 0.1297, 0.1916, 0.9305], ["S", "8c", 0.1254, 0.5563, 0.1859]], "relaxed_in": "r²SCAN", "starting_structure": "a calculated one from the Materials Project"}, "values": {"stable_charges": null, "transition_levels": null}, "ground_state": {"method": "r²SCAN", "program": "our DFT code", "energy_above_hull_meV_per_atom": 50, "magnetic_order": "none"}, "notes_on_the_results": {"notes": ["Its levels in HSE06 aren't settled, since not every run finished soundly.", "Counting from the valence-band top, the study from r²SCAN's energies, in the same gap, has (0/−1) at 0.60 eV.", "These further numbers aren't settled. HSE06 has only a state at a charge of 0, and so no level.", "The remaining notes are on the crystal's structure and ground state.", "The crystal lies 50 meV per atom above another structure of this formula, a measured one (COD 9004094) in space group Pbca too but with its atoms arranged differently.", "In r²SCAN, a gap as narrow as this crystal's is often half the real one, or less."]}, "run_times": {"this_property": ["Our DFT code, r²SCAN single point (24 atoms, 24 k-points): 30 s on 4 vCPUs (Intel Xeon).", "Our DFT code, HSE06 single point with band energies (24 atoms, 75 k-points, bands at 8 k-points): 9.8 min on 32 vCPUs (Intel Xeon).", "Our DFT code, HSE06 single point (24 atoms, 75 k-points): 4.2 min on 32 vCPUs (Intel Xeon).", "Our DFT code, r²SCAN single point with band energies (24 atoms, 75 k-points, bands at 4 k-points): 44 s on 4 vCPUs (Intel Xeon).", "Our DFT code, r²SCAN DFPT Γ-point phonons, permittivity and Born charges with their ground state (24 atoms, 100 k-points, further k-points of its own for the field's response): 8.1 min on 16 vCPUs (Intel Xeon).", "pydefect, finite-size charge corrections, 20 runs: 2 to 3 s each on 4 vCPUs, summing to 44 s.", "Its runs, timed or not, include those on the perfect crystal, and the semilocal search for the defect's structures."]}}